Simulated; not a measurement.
{"formula": "SmPt2Si2", "space_group": "P4/nmm", "property": "surface energy and work function", "of": {"face": "(0 0 1)", "terminations": ["half a plane of Sm, with Pt at 1.21 Å beneath it as cut", "half a plane of Sm, with Si at 1.20 Å beneath it as cut"]}, "method": {"name": "r²SCAN on a slab", "program": "our DFT code", "known_error": "In our r²SCAN tests, work functions were 0.2 eV too low on average and up to 0.7 (37 faces of 16 crystals), and five elements' mean surface energies within 21% of measurement; compounds' are untested."}, "notes": ["The surface stress is rough: in our test on one face of a metal, it went from 0.8 to 1.9 N/m with the mesh and the thickness.", "The cut leaves half of one plane on each side, and a face that ends in a whole plane can have very different values.", "The cut breaks 22.4 Sm–Pt (3.22 to 3.27 Å), 22.4 Sm–Si (3.20 to 3.22 Å) and 5.6 Pt–Si (2.41 Å) bonds per nm², for the two new faces together.", "The slab's two sides differ, so its energy and stress are their means, and any pair of numbers is in the order of the terminations.", "The slab is bare and stoichiometric. A learned potential (PET-OMat) chose its cut and starting positions, from which r²SCAN relaxed it, with its middle held. A reconstruction may have been missed, and no other thickness was tried.", "The values leave out spin–orbit coupling.", "The remaining notes are on the crystal's structure and ground state.", "Sm is calculated as trivalent, with its 4f electrons held in the core, so their moment and levels are left out. Its PAW file is pslibrary's, regenerated with an added f projector that was set by agreement with VASP.", "The ground state's values with spin–orbit coupling are our DFT code's without it, plus the changes that VASP finds in r²SCAN, since our DFT code can't add it with our PAW files that hold 4f electrons in the core."], "values": {"mean_surface_energy_J_per_m2": 1.83, "work_function_eV": [2.23, 2.32], "mean_tensile_surface_stress_averaged_over_directions_N_per_m": 0.5, "outer_atoms_move_out_from_slab_middle_A": [{"Sm": -0.29}, {"Sm": -0.4}]}, "structure": {"origin_choice": 2, "cell": {"a": 4.224, "c": 9.8}, "sites": [["Sm", "2c", 0.25, 0.25, 0.255], ["Pt", "2a", 0.75, 0.25, 0], ["Pt", "2c", 0.25, 0.25, 0.6219], ["Si", "2b", 0.75, 0.25, 0.5], ["Si", "2c", 0.25, 0.25, 0.868]], "relaxed_in": "r²SCAN", "starting_structure": "a calculated one from the Materials Project", "slab": {"atoms": 40, "thickness_A": 19.6, "surface_cell": {"a": 5.97, "b": 5.97, "gamma": 90.0}}}, "ground_state": {"method": "r²SCAN", "program": "our DFT code", "energy_above_hull_meV_per_atom": 0, "magnetic_order_without_4f_moments": "none"}, "notes_on_the_results": {"notes": ["Another cut of this face gives 1.73 J/m², as the mean of its two sides."]}, "run_times": {"this_property": ["The learned potential PET-OMat, first guess at the structure, which DFT may not use (10 atoms): 11 s on 4 vCPUs (Intel Xeon).", "The learned potential PET-OMat, screening and relaxations of candidate slabs, 4 runs (at most 112 atoms): from 26 s (1 face) to 4.1 min (13 faces) on 16 vCPUs, summing to 5.8 min.", "Our DFT code, r²SCAN relaxation in a fixed cell, 6 runs (cell with vacuum): from 18 s (20 atoms, 81 k-points, 4 steps) to 2.0 min (60 atoms, 20 k-points, 6 steps) on 16 vCPUs (AMD EPYC), summing to 5.3 min.", "Our DFT code, r²SCAN single point, 8 runs: from 9 s (10 atoms, 1,183 k-points) to 1.7 min (60 atoms, 42 k-points, cell with vacuum) on 16 vCPUs (AMD EPYC), summing to 5.2 min.", "Our DFT code, r²SCAN single point, 2 runs (10 atoms): 36 s (1,248 k-points) and 50 s (1,326 k-points) on 4 vCPUs.", "Our DFT code, r²SCAN single point (30 atoms, 78 k-points, cell with vacuum): 4 s on one H100 GPU.", "Together these used 4.5 vCPU-hours and 4 s of an H100.", "These runs were for 6 cuts of its faces together."]}}